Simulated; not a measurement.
{"formula": "Ba6RhI3Br2", "space_group": "C2/m", "property": "altermagnetism and spin splitting", "method": {"name": "r²SCAN+rVV10", "program": "dft", "known_error": "Its classing of a given order agreed with a second analysis for all 137 antiferromagnets in our tests, so it is as sure as the calculated order and structure."}, "notes": ["These values belong to the calculated collinear order, which may well not be the real one, and another order would have others.", "In the calculated order, spins are opposed in all of the Rh–Rh pairs at 8.27 Å and in none at 8.36 Å. The real crystal's pattern can be another.", "The values leave out spin–orbit coupling.", "The remaining notes are on the crystal's structure and ground state.", "Without a U, r²SCAN+rVV10 can turn an insulating oxide or halide with moments into a metal.", "r²SCAN+rVV10 can give a metal moments that are too large, or that the real one lacks, and can choose the wrong order."], "structure": {"cell": {"a": 8.364, "b": 14.271, "c": 8.501, "beta": 108.39}, "sites": [["Ba", "4i", 0.2269, 0, 0.7732], ["Ba", "8j", 0.22, 0.1506, 0.2102], ["Rh", "2a", 0, 0, 0], ["I", "2d", 0, 0.5, 0.5], ["I", "4h", 0, 0.1842, 0.5], ["Br", "4g", 0, 0.3358, 0]], "relaxed_in": "r²SCAN+rVV10", "starting_structure": "a calculated one from the Alexandria database"}, "values": {"is_altermagnet": false, "largest_spin_moment_within_a_sphere_μB": 0.24}, "ground_state": {"method": "r²SCAN+rVV10", "program": "dft", "energy_above_hull_meV_per_atom": 26, "magnetic_order": "antiferromagnetic"}, "notes_on_the_results": {"notes": ["It isn't an altermagnet, since a translation takes one spin's atoms to the other's, which makes the two spins' bands the same at every k-point. None of the orders that were searched is one."]}}